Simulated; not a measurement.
{"series": "Guests making the same hops into vacancies of amorphous Ru₅₀Ti₅₀, in which only the guest changes", "guest": "Ta", "host": "amorphous Ru₅₀Ti₅₀", "what": "One Ta atom on a site of Ru or Ti, hopping into a vacancy of that site's element beside it. A real glass needn't diffuse by vacancies, which can close up, above all when it's warm.", "method": "Plane-wave PAW DFT in our DFT code, in neutral cells at the host's own lattice, with a Gaussian smearing of 0.1 eV and no vibrational terms. r²SCAN relaxed the atoms to about 0.025 eV/Å, and ran climbing-image elastic bands to 0.06, at the one k-point (¼, ¼, ¼) and without the program's default test that a top has only one unstable direction. Its energies are single points with a search for lower electronic states, on a shifted 2×2×2 mesh, with a smooth cutoff centred on 510 eV, and are extrapolated to no smearing. PBEsol and RPBE have the same structures, scaled to the host's volume in that functional, with no relaxation or search of their own, so a very low barrier can come out negative. They start from r²SCAN's state, or for a foreign guest from V to Ni afresh, with a moment on it.", "search": "The learned potential PET-MAD-S 1.6 tried 24 random vacancies, each with up to three of its nearest like atoms. 20 stayed open at both ends of a hop with a barrier, and each took its easiest such hop. r²SCAN ran 12 of them for the host's own atom, and these are among those that it confirmed. So they aren't a fair sample of all its sites, and probably favour that atom over a guest. A guest starts from that atom's band. The potential also relaxed three bowed paths for it, and r²SCAN ran the lowest that went another way, if that was about as low. Other neighbours' hops, and the vacancy's way back round the guest, weren't tried.", "definitions": "The substitution energy is that of exchanging a host atom for the guest, with both elements as reservoirs. It and the binding count from any lower state to which the host relaxed once its atom was put back (host_settled_by_eV). A vacancy's formation energy is against its own element too. The binding is positive where the guest makes the vacancy cheaper to form. The barrier is the path's top over its start. The activation over the host's own atom is the guest's barrier, less that atom's on the same hop and less the binding. An element's reference is its crystal, relaxed in each functional: body-centred cubic Ta; hexagonal close-packed Ru; hexagonal close-packed Ti. A rate is (kT/h) exp(−barrier/kT), with that prefactor assumed, for a guest that is already at the start. It ignores the hop back, and so is no rate of diffusion. Neighbours lie within 0.45 Å of the sum of the two covalent radii. Charges and volumes are Bader's, and are null where the program warned of unstable basins at or beside the guest, and for Be, whose charges proved erratic. Moments are Hirshfeld's, and in a host that is otherwise no magnet a small one on the cell alone may be an artefact. atoms_near lists those within 3.6 Å of the guest, by their x, y and z from it in Å. band is at the one k-point, and gives each image's distance of the guest from its start in Å, and its energy in eV. Of the other bands, an unfinished one was usually stopped as too high, so its top is no saddle, and one to no well ends under 0.05 eV below its top. band's_warnings are the program's own codes. estimated_change_at_a_relaxed_volume_eV comes from the pressures and the bulk modulus, and isn't included in any value.", "lab_check": "This missed its check. In 14 cases in glasses of metals alone, changes between guests in the main method's mean activation over the host's own atom were set against those in measured activation energies of diffusion (Hahn et al., 1987; Dörner and Mehrer, 1991; Sharma et al., 1994; Faupel et al., 2003). They were off by a mean of 0.28 eV, or 99% of their measured size, and 3 of the 6 over 0.3 eV had the right sign. No barrier, binding, substitution energy or vacancy's energy was checked by itself.", "known_errors": "Sites differ, and one guest's barriers in one host scatter by a median 60% of their mean. A missed path leaves a barrier too high. Twice as many bowed paths from another seed moved 48 barriers by a mean of 0.000 eV (0.0% of their mean size). Going from the one k-point to the mesh moved 1309 barriers of voids and vacancies by a mean of 0.05 eV (5% of their mean size), and a 3×3×3 mesh then moved 16 voids' barriers by a mean of 0.02 eV (1% of their mean size). VASP's r²SCAN, on the same structures, differed from 23 barriers by a mean of 0.005 eV (0.5% of their mean size). The test of a top's order left 13 voids' barriers unchanged, 12 of them in metallic glasses. Three more, in trial cells of nitrides, gave no comparison, as the repeat found a lower start. No larger cell was tried.", "the_host": {"cells": "3 periodic cells with no surface, chosen from four or five for a low energy and no strong Bragg peak, though so small a cell can be partly ordered or demixed. Learned potentials quenched them from the melt (NEP89, under 1 GPa, at about 100 K/ps; PET-MAD-S 1.6 at about 100 and 2000 K/ps). The learned PET-MAD-S 1.6 annealed each briefly and kept whichever of 510 or more local disturbances, swaps of unlike atoms among them, lowered it, and r²SCAN relaxed it to about zero stress. Such a glass can still settle further, and a deposited film can be more porous, less pure or crystalline.", "atoms_in_a_cell": {"Ru": 50, "Ti": 50}, "in_r²SCAN_without_spin": {"density_g_cm3": 8.17, "one_cell's_rough_bulk_modulus_GPa": 200, "states_at_the_Fermi_level_per_eV_and_atom": 0.7, "mean_Bader_charges_e": {"Ru": -1.29, "Ti": 1.29}}}, "over_the_hops": {"on_Ru_sites": {"substitution_energy_eV": {"count": 3, "mean": {"PBEsol": 0.64, "RPBE": 0.63}, "r²SCAN's_range": [-0.16, 1.32], "r²SCAN's_standard_error": 0.45, "methods'_agreement_beyond_0.05_eV": {"on_each_member's_sign": {"agree": 3, "disagree": 0}, "on_each_pair's_order": {"agree": 3, "disagree": 0}}}, "binding_to_the_vacancy_eV": {"count": 3, "mean": {"r²SCAN": -0.24, "PBEsol": -0.2, "RPBE": -0.24}, "r²SCAN's_range": [-0.53], "r²SCAN's_standard_error": 0.15, "methods'_agreement_beyond_0.05_eV": {"on_each_member's_sign": {"agree": 3, "disagree": 0}, "on_each_pair's_order": {"agree": 3, "disagree": 0}}}, "barrier_eV": {"count": 2, "mean": {"r²SCAN": 0.7, "PBEsol": 0.61, "RPBE": 0.62}, "r²SCAN's_range": [0.66, 0.74], "r²SCAN's_standard_error": 0.04, "methods'_agreement_beyond_0.05_eV": {"on_each_member's_sign": {"agree": 2, "disagree": 0}, "on_each_pair's_order": {"agree": 1, "disagree": 0}}}, "activation_over_the_host's_own_atom_eV": {"count": 2, "mean": {"PBEsol": 0.21, "RPBE": 0.28}, "r²SCAN's_range": [0.52], "r²SCAN's_standard_error": 0.23, "methods'_agreement_beyond_0.05_eV": {"on_each_member's_sign": {"agree": 1, "disagree": 1}, "on_each_pair's_order": {"agree": 1, "disagree": 0}}}}, "on_Ti_sites": {"substitution_energy_eV": {"count": 1, "mean": {"r²SCAN": 0.45, "PBEsol": 0.45, "RPBE": 0.38}, "methods'_agreement_beyond_0.05_eV": {"on_each_member's_sign": {"agree": 1, "disagree": 0}}}, "binding_to_the_vacancy_eV": null, "barrier_eV": null, "activation_over_the_host's_own_atom_eV": null}}, "hops": [{"hop": 1, "cell": 1, "between_sites_of": "Ru", "no_barrier": "From both sites the guest relaxed to within 1 Å of one place, so it makes no hop between them.", "substitution_energy_eV": {"r²SCAN": 1.04, "PBEsol": 0.93, "RPBE": 0.92}, "binding_to_the_vacancy_eV": {"r²SCAN": -0.06, "PBEsol": -0.06, "RPBE": -0.08}, "barrier_of_the_host's_own_atom_eV": {"r²SCAN": 0.7, "RPBE": 0.68}, "vacancy's_formation_energy_with_no_guest_eV": {"r²SCAN": 1.43, "PBEsol": 1.34, "RPBE": 1.22}, "in_r²SCAN": {"with_no_vacancy": {"distance_from_the_site_Å": 0.3, "neighbours": {"Ru": {"count": 5, "shortest_Å": 2.47, "mean_Å": 2.94}, "Ti": {"count": 9, "shortest_Å": 2.67, "mean_Å": 2.98}}, "charge_e": -0.25, "volume_Å³": 20.4, "moment_μB": 0.0}, "at_the_start": {"neighbours": {"Ru": {"count": 2, "shortest_Å": 2.49, "mean_Å": 2.53}, "Ti": {"count": 9, "shortest_Å": 2.76, "mean_Å": 2.96}}, "charge_e": -0.64, "volume_Å³": 23.8, "moment_μB": 0.0, "atoms_near": "Ru 1.47 -1.94 -0.53; Ru 2.42 0.70 0.49; Ti -2.49 -0.95 -0.73; Ti 0.33 1.78 2.17; Ti -1.94 -0.29 2.08; Ti -0.29 -1.59 -2.45; Ti 2.03 0.24 -2.11; Ti -0.88 1.38 -2.50; Ti 0.49 2.99 -0.36; Ti -0.70 -3.00 0.41; Ti -2.41 1.96 0.55"}}}, {"hop": 2, "cell": 1, "between_sites_of": "Ru", "barrier_eV": {"r²SCAN": 0.74, "PBEsol": 0.75, "RPBE": 0.71}, "end_over_start_eV": {"r²SCAN": 0.3, "PBEsol": 0.37, "RPBE": 0.3}, "substitution_energy_eV": {"r²SCAN": 1.32, "PBEsol": 1.17, "RPBE": 1.17}, "binding_to_the_vacancy_eV": {"r²SCAN": -0.53, "PBEsol": -0.41, "RPBE": -0.49}, "activation_over_the_host's_own_atom_eV": {"r²SCAN": 0.52, "PBEsol": 0.47, "RPBE": 0.53}, "barrier_of_the_host's_own_atom_eV": {"r²SCAN": 0.74, "PBEsol": 0.69, "RPBE": 0.67}, "vacancy's_formation_energy_with_no_guest_eV": {"r²SCAN": 1.45, "PBEsol": 1.38, "RPBE": 1.3}, "log10_of_the_hop's_rate_per_s": {"100 °C": {"r²SCAN": 2.9, "PBEsol": 2.7, "RPBE": 3.4, "spread": 0.7}, "400 °C": {"r²SCAN": 7.6, "PBEsol": 7.5, "RPBE": 7.9, "spread": 0.4}}, "in_r²SCAN": {"with_no_vacancy": {"distance_from_the_site_Å": 0.1, "neighbours": {"Ru": {"count": 5, "shortest_Å": 2.55, "mean_Å": 2.9}, "Ti": {"count": 7, "shortest_Å": 2.69, "mean_Å": 2.78}}, "charge_e": -0.17, "volume_Å³": 19.8, "moment_μB": 0.0}, "at_the_start": {"neighbours": {"Ru": {"count": 4, "shortest_Å": 2.86, "mean_Å": 3.17}, "Ti": {"count": 9, "shortest_Å": 2.64, "mean_Å": 2.93}}, "charge_e": -0.78, "volume_Å³": 24.3, "moment_μB": 0.0}, "at_the_top": {"neighbours": {"Ru": {"count": 2, "shortest_Å": 2.72, "mean_Å": 3.12}, "Ti": {"count": 9, "shortest_Å": 2.55, "mean_Å": 2.96}}, "charge_e": -0.92, "volume_Å³": 26.0, "moment_μB": 0.0, "atoms_near": "Ti 2.35 -0.32 -0.93; Ti -1.87 1.82 -0.05; Ru 1.49 2.15 -0.75; Ti 0.36 -2.50 1.05; Ti -1.20 0.39 2.51; Ti -2.65 -1.09 0.29; Ti 0.31 1.08 -2.82; Ti 0.39 2.61 1.55; Ti 0.05 -2.73 -1.97; Ru 3.04 1.09 1.40; Ti -2.72 -0.12 -2.33"}, "moving_most_across_the_top": "the guest", "at_the_end": {"neighbours": {"Ru": {"count": 3, "shortest_Å": 2.67, "mean_Å": 3.0}, "Ti": {"count": 10, "shortest_Å": 2.56, "mean_Å": 3.0}}, "charge_e": -0.72, "volume_Å³": 24.1, "moment_μB": 0.0}, "jump_Å": 1.72, "neighbours_left_behind": 4, "other_atoms_that_moved_over_1_Å": [], "band": [[0.0, 0.0], [0.2, 0.09], [0.6, 0.39], [1.0], [1.3, 0.46], [1.6], [1.7, 0.25]], "moved_with_spin": false, "rise_in_the_cell's_pressure_from_start_to_top_GPa": 0.16, "estimated_change_at_a_relaxed_volume_eV": {"barrier": 0.0}}}, {"hop": 3, "cell": 2, "between_sites_of": "Ru", "barrier_eV": {"r²SCAN": 0.66, "PBEsol": 0.47, "RPBE": 0.54}, "end_over_start_eV": {"r²SCAN": 0.04, "PBEsol": -0.03, "RPBE": 0.01}, "substitution_energy_eV": {"r²SCAN": -0.16, "PBEsol": -0.17, "RPBE": -0.2}, "binding_to_the_vacancy_eV": {"r²SCAN": -0.13, "PBEsol": -0.13, "RPBE": -0.14}, "activation_over_the_host's_own_atom_eV": {"r²SCAN": 0.06, "PBEsol": -0.05, "RPBE": 0.03}, "vacancy's_formation_energy_with_no_guest_eV": {"PBEsol": 1.84, "RPBE": 1.68}, "log10_of_the_hop's_rate_per_s": {"100 °C": {"r²SCAN": 3.9, "PBEsol": 6.5, "RPBE": 5.6, "spread": 2.6}, "400 °C": {"r²SCAN": 8.2, "PBEsol": 9.6, "RPBE": 9.1, "spread": 1.4}}, "in_r²SCAN": {"with_no_vacancy": {"distance_from_the_site_Å": 0.3, "neighbours": {"Ru": {"count": 8, "shortest_Å": 2.53, "mean_Å": 2.74}, "Ti": {"count": 5, "shortest_Å": 2.8, "mean_Å": 2.95}}, "charge_e": 0.91, "volume_Å³": 14.6, "moment_μB": 0.0}, "at_the_start": {"neighbours": {"Ru": {"count": 7, "shortest_Å": 2.52, "mean_Å": 2.74}, "Ti": {"count": 6, "shortest_Å": 2.82, "mean_Å": 3.08}}, "charge_e": 0.88, "volume_Å³": 15.4, "moment_μB": 0.0, "cell's_moment_μB": 1.1, "atoms_near": "Ru -2.37 -0.80 0.29; Ru 0.47 1.57 -1.95; Ru -0.45 -2.63 0.23; Ru 2.56 0.83 0.27; Ru -1.30 1.24 2.11; Ru 0.60 -1.46 -2.31; Ti -1.72 0.09 -2.23; Ti 0.72 2.70 0.44; Ti 1.04 0.34 2.63; Ti 2.00 -2.09 -0.02; Ru -1.18 -1.41 2.59; Ti 2.60 -0.04 -2.15"}, "at_the_top": {"neighbours": {"Ru": {"count": 7, "shortest_Å": 2.5, "mean_Å": 3.01}, "Ti": {"count": 6, "shortest_Å": 2.59, "mean_Å": 2.96}}, "charge_e": 0.49, "volume_Å³": 18.5, "moment_μB": 0.0, "atoms_near": "Ru -1.46 -2.03 0.08; Ru -1.19 -0.08 2.29; Ti 2.06 1.57 0.08; Ru 1.41 0.20 -2.22; Ti -0.60 -1.42 -2.38; Ti -2.91 -0.12 -0.34; Ti 1.76 -0.89 2.24; Ru 0.80 1.84 2.29; Ti -1.84 2.14 1.46; Ti -1.54 1.48 -2.39; Ru 0.47 2.84 -1.82; Ru -0.12 -2.64 2.18; Ru 3.46 -0.48 -0.04"}, "moving_most_across_the_top": "the guest", "at_the_end": {"neighbours": {"Ru": {"count": 6, "shortest_Å": 2.6, "mean_Å": 2.82}, "Ti": {"count": 7, "shortest_Å": 2.64, "mean_Å": 2.96}}, "charge_e": 0.42, "volume_Å³": 17.8, "moment_μB": 0.0}, "jump_Å": 2.3, "neighbours_left_behind": 6, "other_atoms_that_moved_over_1_Å": [], "band": [[0.0, 0.0], [0.0, 0.09], [0.2, 0.16], [0.4, 0.32], [0.8, 0.43], [1.2, 0.47], [1.6], [2.0, 0.41], [2.3, 0.14], [2.3, 0.02]], "moved_with_spin": false, "rise_in_the_cell's_pressure_from_start_to_top_GPa": -0.33, "estimated_change_at_a_relaxed_volume_eV": {"barrier": 0.0}}}, {"hop": 4, "cell": 3, "between_sites_of": "Ti", "no_barrier": "Beside this guest, a host atom (Ru) moved into the vacancy, so the guest doesn't make this hop.", "no_binding": "The vacancy didn't stay open beside this guest.", "substitution_energy_eV": {"r²SCAN": 0.45, "PBEsol": 0.45, "RPBE": 0.38}, "vacancy's_formation_energy_with_no_guest_eV": {"r²SCAN": 2.28, "PBEsol": 2.26, "RPBE": 2.06}, "in_r²SCAN": {"with_no_vacancy": {"distance_from_the_site_Å": 0.0, "neighbours": {"Ru": {"count": 7, "shortest_Å": 2.52, "mean_Å": 2.67}, "Ti": {"count": 6, "shortest_Å": 2.76, "mean_Å": 3.05}}, "charge_e": 0.97, "volume_Å³": 14.4, "moment_μB": 0.0}, "at_the_start": {"neighbours": {"Ru": {"count": 8, "shortest_Å": 2.5, "mean_Å": 2.69}, "Ti": {"count": 5, "shortest_Å": 2.86, "mean_Å": 3.1}}, "charge_e": 1.1, "volume_Å³": 13.7, "moment_μB": 0.0, "atoms_near": "Ru 2.38 -0.73 0.22; Ru -0.89 2.20 -0.91; Ru -1.38 -1.25 1.74; Ru 1.50 1.90 0.89; Ru -0.72 -0.31 -2.55; Ru 0.29 -2.67 -0.48; Ru 1.69 1.24 -1.82; Ti -2.15 -1.73 -0.77; Ti 1.07 0.30 2.76; Ti -2.94 0.96 0.54; Ru -1.18 1.49 2.51; Ti 1.03 -2.31 2.01; Ti 1.89 -1.08 -2.47"}}}], "run_times": ["r²SCAN relaxations and elastic bands in our DFT code, for a hop into a vacancy, 4 runs (99 atoms): 27 to 46 s each on one H200.", "searches for lower electronic states, and single points in r²SCAN, PBEsol and RPBE, in our DFT code, 6 runs (99 to 100 atoms): 41 to 124 s each on one H200.", "a search for paths on the learned potential PET-MAD-S 1.6, 4 runs (99 atoms): 65 to 640 s each on 4 vCPUs (AMD EPYC).", "r²SCAN relaxations and elastic bands in our DFT code, for a hop into a vacancy, 4 runs (99 atoms): 16 to 55 s each on one H100.", "searches for lower electronic states, and single points in r²SCAN, PBEsol and RPBE, in our DFT code, 9 runs (99 to 100 atoms): 39 to 126 s each on one H100.", "r²SCAN relaxations in our DFT code, of a guest on the host's site, 4 runs (100 atoms): 178 to 397 s each on 8 vCPUs (AMD EPYC 9755, Intel Xeon).", "r²SCAN relaxation of an element's crystal in our DFT code, 3 runs (1 to 2 atoms): 11 to 12 s each on 8 vCPUs (AMD EPYC).", "PBEsol relaxation of an element's crystal in our DFT code, 3 runs (1 to 2 atoms): 8 to 9 s each on 8 vCPUs (AMD EPYC).", "RPBE relaxation of an element's crystal in our DFT code, 3 runs (1 to 2 atoms): 8 to 9 s each on 8 vCPUs (AMD EPYC)."]}